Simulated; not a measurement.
{"formula": "Co2VAl", "space_group": "Fm-3m", "property": "orbital make-up of the electronic states", "method": {"name": "r²SCAN, with Löwdin's projections of the states", "program": "our DFT code", "known_error": "In our tests on 61 crystals, our DFT code and VASP agreed within 0.05 eV on a centre and 1 point on a share nine times in ten, but another choice of orbitals often changes a share by 10 to 60% of itself, and typically moves a centre by 0.1 eV, or by 0.3 for an early metal's d and 0.7 for a metal's p."}, "notes": ["Our DFT code projects the states on free atoms' orbitals, made orthogonal by Löwdin's method, and our own script averages over energy, so counts and shares are approximate.", "A shell's centre is the mean energy of the middle 80% of its filled states, over all its element's atoms, and its marks are the means around their 10% and 90% points. Its count includes its share of the bonds, so a formally empty shell has one too.", "Energies are from the Fermi level, and states are counted down to −12 eV, or −17 for V 3d and Al 3p. A shell may have gaps between its marks, so its centre is a mean and needn't be a level. Weight in a distant band can pull a mark far out, and the centre too.", "Densities of states are of both spins, and are converged to about 5%, except beside narrow peaks and in dips. Those at the Fermi level are averaged over about 0.1 eV, so beside a steep edge they take in its tail.", "The rest of the states lies in shells that aren't named, such as most elements' outer s, or in no orbital, as between the atoms. Most metals' empty p shells aren't projected on, so their neighbours' counts and shares take in part of that weight.", "The remaining notes are on the crystal's structure and ground state.", "r²SCAN can give a metal moments that are too large, or that the real one lacks, and can choose the wrong order."], "values": {"filled_shells": {"Co 3d": {"electrons_per_atom": 7.9, "centre_eV": -2.32, "lower_mark_eV": -4.1, "upper_mark_eV": -0.9}, "V 3d": {"electrons_per_atom": 3.9, "centre_eV": -2.46, "lower_mark_eV": -4.7, "upper_mark_eV": -0.5}, "Al 3p": {"electrons_per_atom": 2.7, "centre_eV": -3.64, "lower_mark_eV": -6.3, "upper_mark_eV": -1.1}}, "states_at_the_fermi_level_per_eV_per_atom": 0.28, "mean_states_per_eV_per_atom_in_ranges_from_the_fermi_level": {"−1.5 to 0 eV": 0.92, "−0.3 to 0 eV": 0.44, "0 to 0.3 eV": 0.23, "0 to 1.5 eV": 1.06}, "shares_at_the_fermi_level_percent": {"V 3d": 52, "Co 3d": 34, "Al 3p": 9, "the rest": 5}, "states_at_the_fermi_level_per_eV_per_atom_of_its_element": {"Co 3d": 0.19, "V 3d": 0.58, "Al 3p": 0.1}}, "structure": {"cell": {"a": 5.72}, "sites": [["Co", "8c", 0.25, 0.25, 0.25], ["V", "4a", 0, 0, 0], ["Al", "4b", 0.5, 0.5, 0.5]], "relaxed_in": "r²SCAN", "starting_structure": "a calculated one from the Materials Project"}, "ground_state": {"method": "r²SCAN", "program": "our DFT code", "energy_above_hull_meV_per_atom": 0, "magnetic_order": "ferromagnetic"}, "notes_on_the_results": {"notes": ["Within 1.5 eV of the Fermi level the density of states, per eV and atom and averaged over about 0.1 eV, is highest (2.74) at +1.30 eV. Within 1.5 eV of the Fermi level it is lowest (0.23) at +0.15 eV."]}, "run_times": {"this_property": ["Our DFT code, r²SCAN single point with density of states (4 atoms, 11×11×11 k-mesh, 20×20×20 k-mesh for the density of states, spin-polarised): 15 s on 4 vCPUs (AMD EPYC)."]}}